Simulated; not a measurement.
{"formula": "Y2FeGa6", "space_group": "Fm-3m", "property": "magnetic ground state among collinear orders", "method": {"name": "r²SCAN", "program": "dft", "known_error": "On metals of V to Ni other than oxides and halides in our tests, it told rightly whether a magnet has a net moment or is an antiferromagnet in 82 of 96, made strong magnets' net moments 14% too large on average, and gave moments to 13 of 22 that have no magnetic order. Its competing phases and elements may have used any of our builds. Put on one zero, their energies agreed within 0.13 meV per atom in nine of ten, but about one magnetic run in fifty ended in another state."}, "notes": ["The moments are spins alone, and a site's is that within a sphere whose radius is about 0.4 of its atom's shortest bond.", "Moments that are too large can reverse the polarisation's sign, as they do in iron.", "r²SCAN puts the magnetic metals Cr, Fe and Co too low in energy beside many of their compounds, so one that has been made can seem unstable, most of all where that element is among its competing phases.", "In our tests r²SCAN made most magnetic metals' net moments too large, a few by over half. A weak moment can be several times too large, and even a large one may not be real."], "caution": "Some of these results are doubtful; see the notes after them.", "structure": {"cell": {"a": 8.662}, "sites": [["Y", "8c", 0.25, 0.25, 0.25], ["Fe", "4a", 0, 0, 0], ["Ga", "24e", 0.2809, 0, 0]], "relaxed_in": "r²SCAN", "starting_structure": "a guess, made by putting other elements into another crystal's structure, and relaxing or resizing it with learned potentials"}, "values": {"magnetic_order": "ferromagnetic", "kind_of_order_is_decided_in_this_method": true, "net_moment_μB_per_formula_unit": 2.21, "magnetisation_T": 0.16, "site_moments_μB": {"Fe": 2.37}, "spin_polarisation_at_fermi_level_percent": -26, "list_of_orders": [{"order": "parallel spins", "energy_meV_per_magnetic_atom": 0}, {"order": "spins opposed in 1/4 of the Fe–Fe pairs at 6.13 Å", "energy_meV_per_magnetic_atom": 14.1}, {"order": "spins opposed in half of the Fe–Fe pairs at 6.13 Å", "energy_meV_per_magnetic_atom": 25}, {"order": "spins opposed in 2/3 of the Fe–Fe pairs at 6.13 Å", "energy_meV_per_magnetic_atom": 73}]}, "ground_state": {"method": "r²SCAN", "program": "dft", "energy_above_hull_meV_per_atom": 23}, "notes_on_the_results": {"notes": ["By their coarse meshes of k-points, the list's energies can be several meV off.", "The polarisation is averaged over about 0.1 eV, and is negative since it favours the minority spin.", "This is the lowest state found from eight collinear starts. The list's distances and energies, per Fe, are from rougher runs with fewer k-points, on the structure relaxed from parallel spins. With the two compared states relaxed and with the full k-points, the best other state of short period (spins opposed in half of the pairs at 6.13 Å) lies 17.7 meV per Fe higher. An order that turns over less often, as with two layers up and two down, or unevenly, as with one spin in four, lies closer to parallel spins, at +10.5 meV per Fe with the full k-points, but isn't counted as the best other state. The list leaves out the state without moments, which lies at +596."]}}